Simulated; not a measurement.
{"formula": "ScNbSnC", "space_group": "P6_3mc", "property": "optical response and colour of a metal", "method": {"name": "r²SCAN", "program": "dft", "known_error": "In our tests on 21 metals, its reflectance near 633 nm missed the measured one by 4 percentage points in the median, but by 19 to 28 in copper, TiN and AuAl₂, and in an earlier test by 38 in VN."}, "notes": ["The spectrum is that of independent particles, without local fields or spin–orbit coupling. The free electrons' damping isn't calculated, but taken as 0.1 eV. The transitions between bands are smeared by 0.1 eV, and their lifetimes, which would smooth peaks and dips, are left out.", "A reflectance is a flat surface's at normal incidence, and the colour is that of its mirror reflection in daylight. They and ε are means over polarisations. The film is free-standing and has that mean ε, and the sunlight is AM1.5G. The sphere is far smaller than the wavelength, and a value for a range is a mean over photon energy.", "The lowest plasmon is taken as the first energy at which ε₁ rises through zero with an ε₂ under 2, or under 5 if that zero is sharp. The strongest peak of energy loss can lie far higher. Over 8 eV ε₁ often grazes zero, so the plasmon can be many eV wide, and another zero could have counted. Its energy hasn't been tested against measurement."], "values": {"unscreened_plasma_energy_of_free_electrons_eV": 4.17, "least_unscreened_plasma_energy_over_polarisations_eV": 3.14, "polarisation_of_plasmon_and_onset": "across c", "lowest_plasmon_eV": 16.15, "interband_onset_eV": null, "reflectance_percent": {"450 nm": 47, "550 nm": 53, "633 nm": 51, "650 nm": 51}, "permittivity_at_633_nm": {"ε1": 7.3, "ε2": 21}, "interband_ε2": {"0.5 eV": 31, "0.75 eV": 32, "1 eV": 18, "1.25 eV": 17, "1.5 eV": 20, "2 eV": 21, "3 eV": 16, "5 eV": 9.9}, "colour_CIELAB": {"L*": 77, "a*": -2, "b*": 4, "C*": 5}, "sunlight_absorbed_by_an_opaque_piece_percent": 48, "daylight_through_a_10_nm_film_percent": 22, "width_of_hyperbolic_range_eV": 0.0, "absorption_of_a_small_sphere_in_water_um2_per_um3": {"400 to 700 nm": 12, "700 to 1350 nm": 5.3}, "mean_interband_ε2_from_800_to_2500_nm": 23}, "structure": {"cell": {"a": 3.26, "c": 14.464}, "sites": [["Sc", "2b", "1/3", "2/3", 0], ["Nb", "2b", "1/3", "2/3", 0.3326], ["Sn", "2b", "1/3", "2/3", 0.6715], ["C", "2a", 0, 0, 0.4131]], "relaxed_in": "r²SCAN", "starting_structure": "a calculated one from the Open Quantum Materials Database"}, "ground_state": {"method": "r²SCAN", "program": "dft", "energy_above_hull_meV_per_atom": 17, "magnetic_order": "none"}, "notes_on_the_results": {"notes": ["The free electrons' plasma energy is 4.17 eV (4.6 across c and 3.1 along c). The plasmon is given for light polarised across c, where the crystal conducts best. That polarisation's ε₁ first rises through zero at 1.17 eV, but with an ε₂ of 21 that is too damped to count as a plasmon. The lowest zero that is sharp, or has little loss, is the plasmon at 16.15 eV.", "Up to 8 eV, the mean ε₂ of the transitions between bands has local peaks of 22 at 2.1 eV and 7.0 at 7.5 eV. For light polarised across c, the ε₂ of the transitions between bands is already over 1 at 0.3 eV, the lowest energy that is looked at, so no onset is given. A clear window, in which it stays under 1 just above the plasmon, is looked for only where the plasmon lies under 5 eV.", "At 633 nm, depending on the polarisation, it reflects 54% across c and 45% along c, a contrast of 9 points.", "The absorption of a small sphere of it in water has no strong, clear peak between 0.5 and 5 eV, but rises to 52 μm² per μm³ by 5 eV. The sphere's plasmon needs ε₁ near −3.5 and a small ε₂.", "From 3.69 eV to 5.27 eV, ε₁ is negative for one polarisation and positive for another, and that is the widest of several such stretches. But to count as hyperbolic it has to be larger in size than ε₂ in both, and no such range is 0.05 eV wide. Within that stretch it comes nearest at 3.92 eV, where ε is −3.5 + 14i across c and 8.6 + 15i along c."]}, "run_times": {"this_property": ["r²SCAN single point with independent-particle optics (8 atoms, 507 k-points, 105 bands, k·p interpolation between the k-points): 67 s on 4 vCPUs (AMD EPYC)."]}}